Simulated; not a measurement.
{"material": "amorphous Ti₇₁Bi₂₉ oxide", "nominal_atomic_percent": {"Bi": 10.16, "O": 64.97, "Ti": 24.87}, "how_its_cells_were_made": "The learned potential PET-MAD-S 1.6 cooled 6 melts of about 99 atoms (starting temperature 3500 to 4200 K) at 77 to 92 K/ps, with its pressure corrected to DFT's, to 45% of their starting temperature, and then to 300 K in a few ps. VASP, in r²SCAN+rVV10 without spin, then relaxed each glass's atoms and volume at 0 K. Springs kept the hot anions from pairing. So fast a quench leaves more disorder than a real glass has, and the composition may really crystallise or unmix.", "cell": "Number 6 of 6. One cell's values scatter about the glass's.", "atoms_in_the_cell": {"Bi": 10, "O": 63, "Ti": 24}, "structure": {"method": "A learned potential's quench, last relaxed in r²SCAN+rVV10 by our DFT code.", "cubic_cell_side_angstrom": 10.743, "positions_angstrom": {"Bi": [[6.56, 10.59, 2.38], [2.3, 9.46, 7.04], [4.38, 4.16, 2.85], [4.1, 6.59, 5.58], [0.01, 3.62, 10.63], [7.74, 4.18, 9.46], [10.45, 2.75, 7.16], [7.3, 7.9, 0.2], [3.05, 2.5, 8.08], [10.47, 10.67, 2.02]], "O": [[3.5, 5.52, 9.14], [3.68, 2.46, 1.05], [7.41, 10.42, 8.72], [4.82, 9.91, 4.62], [8.28, 1.47, 2.85], [6.03, 3.98, 0.8], [10.15, 1.07, 0.22], [8.1, 6.67, 8.54], [2.71, 7.34, 7.71], [0.94, 1.11, 7.82], [3.36, 8.09, 3.04], [7.36, 4.32, 3.35], [6.06, 1.78, 1.72], [7.3, 4.47, 7.2], [5.79, 1.99, 4.51], [5.08, 2.63, 6.75], [2.77, 4.99, 6.51], [1.36, 1.34, 2.22], [10.52, 1.32, 4.33], [2.03, 1.53, 10.03], [7.72, 10.14, 4.36], [3.53, 5.36, 1.19], [1.49, 6.93, 5.1], [4.74, 3.3, 9.46], [5.56, 6.43, 10.38], [3.66, 0.53, 7.3], [8.35, 6.32, 5.44], [5.64, 8.49, 1.43], [3.08, 0.94, 4.53], [1.88, 3.51, 3.42], [10.14, 8.17, 10.17], [9.63, 5.24, 9.81], [10.63, 5.01, 4.83], [9.39, 2.66, 9.14], [10.01, 8.21, 7.29], [5.41, 6.13, 2.66], [3.13, 5.5, 3.94], [5.59, 4.97, 5.15], [9.22, 0.15, 6.32], [4.34, 8.97, 7.64], [3.84, 10.6, 1.92], [3.26, 7.82, 10.7], [1.11, 3.85, 8.56], [5.71, 8.71, 9.48], [1.28, 10.03, 0.58], [6.18, 7.57, 4.78], [6.07, 0.01, 6.59], [4.78, 0.56, 9.87], [5.44, 6.57, 7.54], [7.88, 7.09, 2.35], [0.15, 5.94, 7.3], [9.76, 10.51, 8.93], [1.47, 9.68, 3.71], [1.1, 6.52, 9.64], [1.0, 7.5, 1.69], [1.55, 2.91, 5.79], [7.93, 10.21, 0.67], [7.41, 8.53, 6.84], [10.18, 7.88, 4.12], [8.78, 3.59, 0.92], [1.65, 9.46, 9.01], [8.12, 2.53, 5.58], [7.13, 1.96, 10.05]], "Ti": [[1.53, 1.92, 4.18], [1.13, 7.87, 3.53], [1.69, 4.71, 4.91], [8.43, 0.65, 10.01], [5.47, 10.26, 8.45], [4.36, 7.42, 8.9], [4.59, 4.9, 10.52], [8.71, 1.1, 4.72], [1.88, 5.67, 8.1], [8.85, 9.65, 7.49], [4.27, 7.31, 1.6], [3.33, 9.94, 3.48], [5.36, 2.08, 10.73], [0.72, 0.23, 9.51], [7.22, 6.42, 6.99], [6.53, 9.27, 5.41], [4.78, 1.03, 5.64], [7.08, 6.23, 3.61], [7.49, 3.1, 2.04], [2.67, 1.01, 0.97], [10.06, 6.9, 8.88], [10.22, 6.66, 5.57], [6.4, 3.45, 5.79], [1.33, 8.07, 0.01]]}}, "density": {"method": "The volume that VASP's r²SCAN+rVV10 gave after the learned potential's quench.", "known_error": "It was 4% from the measured density (root mean square) in 45 oxide glasses and dense films.", "g_per_cm3": 5.69}, "thermal_conductivity": {"method": "Calculated by the harmonic theory of Allen and Feldman, in r²SCAN+rVV10 without spin, by our plane-wave PAW DFT code. That relaxed the cell's atoms again at its volume, to 0.003 eV/Å, and found its force constants by perturbation theory, at 500 eV and Γ. They were interpolated to 4×4×4 wavevectors, with the long-ranged forces of the Born charges. A mode's diffusivity sums its couplings to the others by the heat flux, and we gave that sum's delta function a Gaussian's standard deviation of 1.2 meV, which is four spacings of the lower half of the modes. The modes have Bose–Einstein statistics, and the structure is frozen at every temperature. Anharmonicity, the long free paths of sound waves, any electrons' heat and a film's interfaces are left out.", "known_error": "It usually reads low, and it failed its check on films. For about 55 bulk oxide glasses at room temperature, it gave a median 0.8 of the measured value, and 0.65 to 1.1 for eight in ten. About a quarter of those were measured as diffusivities, which we multiplied by our own heat capacities. For 19 oxide and nitride films the median was 0.8 too, but that range was 0.5 to 1.6, and it predicted the changes between one laboratory's films no better than assuming none. In–Zn and In–Ga–Zn oxides read 0.45 to 0.75, and no oxide of Hf or Zr could be checked. Other temperatures are nearly unchecked, and the cold values can be much lower still, as Si₃N₄'s was at 100 K.", "at_300_k_w_per_m_k": 0.934, "along_x_y_and_z_at_300_k_w_per_m_k": [0.913, 0.972, 0.917], "by_temperature_w_per_m_k": {"100 K": 0.414, "150 K": 0.613, "200 K": 0.758, "250 K": 0.861, "300 K": 0.934, "400 K": 1.02, "500 K": 1.07, "600 K": 1.11}}, "dielectric_response": {"method": "Perturbation theory in r²SCAN+rVV10 by our DFT code, on a shifted 2×2×2 mesh, with the ions' part from the harmonic modes at Γ. One soft mode can dominate that part in a cell.", "known_error": "These weren't themselves checked against measurements. In 356 oxide cells both constants were a median 2% above those of a method in VASP, whose static constant erred by about 25% against measured oxides. That one was 1.6 to 1.8 times too high for five of nine films with much La or Zr, and only 0.4 to 0.6 of the four highest measured constants, those of Nb₂O₅, SrTa₂O₆, LaLuO₃ and a bismuth borate.", "electronic_dielectric_constant": 5.53, "static_dielectric_constant": 33.2, "mean_born_charges_e": {"Bi": 4.54, "O": -2.69, "Ti": 5.18}}, "run_times": ["r²SCAN+rVV10 relaxation, perturbation theory with a field and Allen–Feldman sums in our DFT code (97 atoms): 705 s on 16 vCPUs (AMD EPYC)."]}